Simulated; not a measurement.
{"formula": "YRu3B2", "space_group": "P6/mmm", "property": "surface energy and work function", "of": {"face": "(0 0 0 1)", "terminations": ["3 Ru, with YB2 at 1.51 Å beneath it as cut", "YB2, with 3 Ru at 1.51 Å beneath it as cut"]}, "method": {"name": "r²SCAN on a slab", "program": "dft", "known_error": "In our r²SCAN tests, work functions were 0.2 eV too low on average and up to 0.7 (37 faces of 16 crystals), and five elements' mean surface energies within 21% of measurement; compounds' are untested."}, "notes": ["The surface stress is rough: in our test on one face of a metal, it went from 0.8 to 1.9 N/m with the mesh and the thickness.", "The cut breaks 23.1 Ru–B (2.19 Å), 23.1 Y–Ru (3.13 Å), 11.6 Ru–Ru (3.02 Å) and 3.9 Y–Y (3.02 Å) bonds per nm², for the two new faces together.", "The slab's two sides differ, so its energy and stress are their means, and any pair of numbers is in the order of the terminations.", "The slab is bare and stoichiometric. A learned potential (PET-OMat) chose its cut and starting positions, from which r²SCAN relaxed it, with its middle held. A reconstruction may have been missed, and no other thickness was tried."], "structure": {"cell": {"a": 5.476, "c": 3.019}, "sites": [["Y", "1a", 0, 0, 0], ["Ru", "3g", 0.5, 0, 0.5], ["B", "2c", "1/3", "2/3", 0]], "relaxed_in": "r²SCAN", "starting_structure": "a measured one from the Crystallography Open Database", "slab": {"atoms": 30, "thickness_A": 15.1, "surface_cell": {"a": 5.48, "b": 5.48, "gamma": 120.0}}}, "values": {"mean_surface_energy_J_per_m2": 2.68, "work_function_eV": [4.29, 2.01], "mean_tensile_surface_stress_averaged_over_directions_N_per_m": -0.5, "outer_atoms_move_out_from_slab_middle_A": [{"Ru": -0.21}, {"Y": 0.05, "B": -0.21}]}, "ground_state": {"method": "r²SCAN", "program": "dft", "energy_above_hull_meV_per_atom": 9, "magnetic_order": "none"}, "notes_on_the_results": {"notes": ["Another cut of this face gives 2.7 J/m²."]}, "run_times": {"this_property": ["The learned potential PET-OMat, first guess at the structure, which DFT may not use (6 atoms): 7 s on 4 vCPUs (Intel Xeon).", "The learned potential PET-OMat, screening and relaxations of candidate slabs, 3 runs (at most 112 atoms): from 36 s (1 face) to 3.4 min (11 faces) on 16 vCPUs, summing to 4.8 min.", "r²SCAN relaxation in a fixed cell, 5 runs (cell with vacuum): from 11 s (30 atoms, 49 k-points, 5 steps) to 98 s (60 atoms, 28 k-points, 6 steps) on 16 vCPUs, summing to 4.8 min.", "r²SCAN single point, 6 runs: from 20 s (30 atoms, 100 k-points, cell with vacuum) to 88 s (60 atoms, 60 k-points, cell with vacuum) on 16 vCPUs, summing to 3.9 min.", "r²SCAN single point, 3 runs (6 atoms): from 20 s (2,200 k-points) to 47 s (2,520 k-points) on 4 vCPUs (Intel Xeon), summing to 98 s.", "Together these used 3.7 vCPU-hours.", "These runs were for 5 cuts of its faces together."]}}